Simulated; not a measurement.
{"formula": "Mo4Co3", "space_group": "P6/mmm", "property": "magnetocrystalline anisotropy and orbital moments", "method": {"name": "r²SCAN with spin–orbit coupling, in the projected form, by second variation, summed by tetrahedra, without the spins' canting", "program": "dft", "known_error": "On 20 ferromagnetic metals in our tests, given their measured structures and orders, it had the measured easy direction for 16 and the anisotropy constant within a factor of two for 10, but another order can reverse its sign. r²SCAN has no unique form for spins that can tilt. On 60 random magnets with small cells, in the DFT code but with smearing, older PAW data and coarser k-meshes, the spin–orbit part in its multicollinear form, which we trust less, differed from the projected form's by a median of 21%, and had the other sign for 6."}, "notes": ["The anisotropy is for 0 K, and includes the dipolar energy. We haven't tested the orbital moments against measurements.", "An element's sites are numbered as they come in the structure.", "The remaining notes are on the crystal's structure and ground state.", "r²SCAN puts the magnetic metals Cr, Fe and Co too low in energy beside many of their compounds, so one that has been made can seem unstable, most of all where that element is among its competing phases.", "r²SCAN can give a metal moments that are too large, or that the real one lacks, and can choose the wrong order."], "structure": {"cell": {"a": 4.731, "c": 4.858}, "sites": [["Mo", "2c", "1/3", "2/3", 0], ["Mo", "2e", 0, 0, 0.2428], ["Co", "3g", 0.5, 0, 0.5]], "relaxed_in": "r²SCAN", "starting_structure": "a calculated one from the Alexandria database"}, "values": {"anisotropy_constant_MJ_per_m3": -3.21, "anisotropy_energy_meV_per_magnetic_atom": -0.63, "easy_plane_at_right_angles_to": "c", "direction_is_clear_of_the_k_point_error": true, "field_that_turns_it_out_of_the_plane_T": 13, "spin_magnetisation_T": 0.61, "orbital_moments_μB": {"spins along c": {"Mo1": -0.006, "Mo2": 0.009, "Co": 0.06}, "spins along a": {"Mo1": 0.001, "Mo2": -0.001, "Co": 0.094}}}, "ground_state": {"method": "r²SCAN", "program": "dft", "energy_above_hull_meV_per_atom": 121, "magnetic_order": "ferromagnetic"}, "notes_on_the_results": {"notes": ["Spin–orbit coupling is added to the collinear state by second variation. In r²SCAN the spin moments within atomic spheres are Mo1 0.14, Co 1.68 μB.", "The spins lie in the plane at right angles to c. Along c they cost 0.63 meV per magnetic atom more, so K = −3.21 MJ/m³, to within about 0.06 from the k-points and how they are summed.", "In meV per magnetic atom, the energy along a less that along c is made of −0.60 from spin–orbit coupling in second variation with smearing, +0.00 from removing the smearing and −0.03 from the dipolar fields between the atoms (without a sample's shape). Half the change in each element's spin–orbit energy is Mo −0.32, Co −0.28. That splits what two elements cause together equally between them, and would add up to the first part if second order were exact.", "Orbital moments are means over a site's atoms, projected on orthogonalised (Löwdin) atomic orbitals, in second variation, and positive where parallel to the atom's spin.", "As a magnet it has no easy axis, and so no magnetic hardness.", "The dipolar part is summed over the spin density of the run without spin–orbit coupling. It leaves out each atom's field on itself, taking an atom to be all the points that lie nearest to it.", "In its projected form, r²SCAN sees the spin density only along the direction that is being tested, so a tilt of the spins away from that direction has no exchange field. Symmetry lets the spins cant when they lie along some of these directions. The projected form leaves out the energy of that canting, which can exceed the whole anisotropy, and reverse its sign.", "The finest k-mesh has 4,096 points. The directions' energies are summed on it by tetrahedra, which have no smearing but converge more slowly with the k-mesh. The density, the spin and orbital moments and the elements' shares have a Gaussian smearing of 0.1 eV. The PAW data and the cutoff, of 561 eV, are the defaults of the DFT code."]}, "run_times": {"this_property": ["r²SCAN single point (7 atoms, 8×8×8 k-mesh, spin-polarised): 14 s on 4 vCPUs (Intel Xeon).", "NumPy and SciPy, dipolar sum over the spin density: 2 s on 4 vCPUs (Intel Xeon).", "r²SCAN single point with force-theorem magnetic anisotropy, continued from the converged state (7 atoms, 8×8×8 k-mesh, 16×16×16 k-mesh for the non-self-consistent bands, spin-polarised): 2.2 min on 4 vCPUs (Intel Xeon).", "Together these used 9.8 vCPU-minutes."]}}